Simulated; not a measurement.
{"formula": "YZrCu4", "space_group": "Pmmm", "property": "electric field gradients and quadrupole couplings", "method": {"name": "r²SCAN", "program": "dft", "known_error": "In our tests on 74 crystals, 83 quadrupole couplings of various elements lay typically 10% from the measured ones, and within 25% four times in five, though small ones can be far off."}, "notes": ["The gradients are for atoms at rest. Vzz is the tensor's principal value of largest size. A coupling is the size of eQVzz/h, for the isotope's tabulated quadrupole moment Q (Stone, IAEA, INDC(NDS)-0833, 2021). A site's number counts its element's sites in the structure's order."], "caution": "Some of these results are doubtful; see the notes after them.", "values": {"sites": {"Y": {"Vzz_1e21_V_per_m2": 4.35, "asymmetry": 0.14}, "Zr": {"Vzz_1e21_V_per_m2": -2.78, "asymmetry": 0.1, "isotope": "91Zr", "quadrupole_coupling_size_MHz": 11.8, "highest_NQR_line_MHz": 3.54}, "Cu1": {"Vzz_1e21_V_per_m2": 6.54, "asymmetry": 0.35, "Vzz_axis": "along a", "isotope": "63Cu", "quadrupole_coupling_size_MHz": 34.8, "highest_NQR_line_MHz": 17.7}, "Cu2": {"Vzz_1e21_V_per_m2": 6.93, "asymmetry": 0.2, "Vzz_axis": "along a", "isotope": "63Cu", "quadrupole_coupling_size_MHz": 36.9, "highest_NQR_line_MHz": 18.6}}}, "structure": {"cell": {"a": 3.207, "b": 4.224, "c": 7.325}, "sites": [["Y", "1a", 0, 0, 0], ["Zr", "1g", 0, 0.5, 0.5], ["Cu", "2s", 0.5, 0, 0.3385], ["Cu", "2t", 0.5, 0.5, 0.1732]], "relaxed_in": "r²SCAN", "starting_structure": "a calculated one from the Alexandria database"}, "ground_state": {"method": "r²SCAN", "program": "dft", "energy_above_hull_meV_per_atom": 66, "magnetic_order": "none"}, "notes_on_the_results": {"notes": ["By Löwdin's projections, Cu1's d orbitals hold 9.71 electrons, and dxy + dx²−y² − (dxz + dyz)/2 − dz² is −0.01, with z along the axis of Vzz; Cu2's d orbitals hold 9.71 electrons, and dxy + dx²−y² − (dxz + dyz)/2 − dz² is −0.02, with z along the axis of Vzz. These counts move charge from anions to cations, so they compare only between sites with like neighbours, and to about 0.03 electron. A positive imbalance makes Vzz more positive, but uneven p orbitals, which aren't counted, often outweigh it.", "At Y and Zr, a coarser mesh of k-points may change the gradient by up to a quarter, or by 0.04 × 10²¹ V/m² where it is small."]}, "run_times": {"this_property": ["r²SCAN single point with electric field gradients (6 atoms, 3,808 k-points): 20 s on 16 vCPUs (AMD EPYC).", "r²SCAN single point with electric field gradients (6 atoms, 1,848 k-points): 41 s on 4 vCPUs (AMD EPYC).", "r²SCAN single point (6 atoms, 880 k-points): 30 s on 4 vCPUs (AMD EPYC).", "Together these used 10 vCPU-minutes."]}}